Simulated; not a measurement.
{"series": "a proton's hop in amorphous Al₂O₃, towards the channel's middle, in a stack of amorphous Al₂O₃ on amorphous InGaZnO₄, by its depth at interface 2, amorphous InGaZnO₄ over amorphous Al₂O₃", "what_changes": "its depth, and with it the local bonds and strain, which differ from site to site", "about": "These values are gathered from the members' own records, and the series may have further members that aren't given here. A pair of members is compared in the methods that have both. The methods disagree on it if two put it in opposite orders, each by more than any stated margin, and it's otherwise too close to tell if one is within that margin. Signs are counted likewise. A percentage is null where the mean size is within the margin. Agreement between methods doesn't show that they're right.", "quantities": [{"quantity": "the barrier from the start, in eV", "methods_and_checks": ["Plane-wave PAW DFT, with waves that fade out about a cutoff of 510 eV and end at 561, the one k-point (¼, ¼, ¼) and 0.01 eV of Gaussian smearing. A learned potential proposed each route, and r²SCAN and HSE06 each relaxed its ends and its elastic band, unless a member's note says otherwise. The other hybrids are single points on HSE06's path, and the other functionals on r²SCAN's. Each member has its own lowest route, so the partner atoms can differ, as well as what the series changes. A route has a start and an end. Each is this route's own local minimum, with the reactants or the products side by side, and their lowest form can lie well under it. Against 10 measured activation energies of H₂'s reaction with dangling bonds and of the H's loss, with zero-point terms, HSE06 was 0.35 eV off on average (16% of their size). That missed our marks, but beat predicting no change between like cases. The others' mean misses were: HISS 0.36 eV (17%), r²SCAN 0.39 eV (18%). At the Si and Ge of a channel, its barriers counted from H₂ in the gas were on average 0.33 eV too low (21%), and its energies to free an H atom 0.48 eV too high (18%). Some of the measured barriers count from H₂ dissolved in the oxide, which could move that first error by 0.1 eV (6%) either way. Those are all in Si, SiGe, SiC or SiO₂, and no other material's, passivant's or step's energy was checked."], "members": [{"member": "at a depth of 0.4 Å (O214, which was bonded to two Al and two In)", "note": "In HSE06 and r²SCAN the start lies under 0.03 eV below the top, and so is hardly a minimum. The two paths differ in whether Zn48–O67 changes, so some of the functionals' spread may come from that.", "HSE06": 0.02, "HISS": 0.04, "r²SCAN": 0.01}, {"member": "at a depth of 2.0 Å (O73, which was bonded to two Al)", "HSE06": 0.39, "HISS": 0.47, "r²SCAN": 0.36}, {"member": "at a depth of 3.1 Å (O124, which was bonded to three Al)", "note": "In HSE06 and r²SCAN an atom over 5 Å away moves by over 0.4 Å between the ends, so the energies may include a change in the stack itself. In r²SCAN the program warned that an end may lie above its minimum, which would make the barrier from it too low. In r²SCAN another route's end, with the products placed otherwise, lies 0.09 eV under this one's, so the barrier from there is that much higher. The two paths differ in whether In21–O72 changes, so some of the functionals' spread may come from that.", "HSE06": 0.12, "HISS": 0.2, "r²SCAN": 0.09}, {"member": "at a depth of 5.1 Å (O234, which was bonded to three Al)", "HSE06": 0.21, "HISS": 0.19, "r²SCAN": 0.23}], "agreement": {"margin": 0.05, "all methods": {"on_each_member's_sign": {"agree": 3, "disagree": 0, "too_close_to_tell": 1}, "on_each_pair's_order": {"agree": 5, "disagree": 0, "too_close_to_tell": 1}}, "HISS against HSE06": {"on_each_member's_sign": {"agree": 3, "disagree": 0, "too_close_to_tell": 1}, "on_each_pair's_order": {"agree": 5, "disagree": 0, "too_close_to_tell": 1}, "mean_difference": 0.04, "mean_absolute_difference_as_percent_of_the_mean_size": 27.0, "mean_absolute_difference_in_changes_between_members_as_percent_of_their_mean_size": 30.0}, "r²SCAN against HSE06": {"on_each_member's_sign": {"agree": 3, "disagree": 0, "too_close_to_tell": 1}, "on_each_pair's_order": {"agree": 6, "disagree": 0}, "mean_difference": -0.0125, "mean_absolute_difference_as_percent_of_the_mean_size": 12.2, "mean_absolute_difference_in_changes_between_members_as_percent_of_their_mean_size": 14.2}}}, {"quantity": "the reverse barrier, in eV", "methods_and_checks": ["Plane-wave PAW DFT, with waves that fade out about a cutoff of 510 eV and end at 561, the one k-point (¼, ¼, ¼) and 0.01 eV of Gaussian smearing. A learned potential proposed each route, and r²SCAN and HSE06 each relaxed its ends and its elastic band, unless a member's note says otherwise. The other hybrids are single points on HSE06's path, and the other functionals on r²SCAN's. Each member has its own lowest route, so the partner atoms can differ, as well as what the series changes. A route has a start and an end. Each is this route's own local minimum, with the reactants or the products side by side, and their lowest form can lie well under it. Against 10 measured activation energies of H₂'s reaction with dangling bonds and of the H's loss, with zero-point terms, HSE06 was 0.35 eV off on average (16% of their size). That missed our marks, but beat predicting no change between like cases. The others' mean misses were: HISS 0.36 eV (17%), r²SCAN 0.39 eV (18%). At the Si and Ge of a channel, its barriers counted from H₂ in the gas were on average 0.33 eV too low (21%), and its energies to free an H atom 0.48 eV too high (18%). Some of the measured barriers count from H₂ dissolved in the oxide, which could move that first error by 0.1 eV (6%) either way. Those are all in Si, SiGe, SiC or SiO₂, and no other material's, passivant's or step's energy was checked."], "members": [{"member": "at a depth of 0.4 Å (O214, which was bonded to two Al and two In)", "note": "In HSE06 and r²SCAN the start lies under 0.03 eV below the top, and so is hardly a minimum. The two paths differ in whether Zn48–O67 changes, so some of the functionals' spread may come from that.", "HSE06": 0.88, "HISS": 0.95, "r²SCAN": 0.89}, {"member": "at a depth of 2.0 Å (O73, which was bonded to two Al)", "HSE06": 0.21, "HISS": 0.27, "r²SCAN": 0.18}, {"member": "at a depth of 3.1 Å (O124, which was bonded to three Al)", "note": "In HSE06 and r²SCAN an atom over 5 Å away moves by over 0.4 Å between the ends, so the energies may include a change in the stack itself. In r²SCAN the program warned that an end may lie above its minimum, which would make the barrier from it too low. In r²SCAN another route's end, with the products placed otherwise, lies 0.09 eV under this one's, so the barrier from there is that much higher. The two paths differ in whether In21–O72 changes, so some of the functionals' spread may come from that.", "HSE06": 0.31, "HISS": 0.39, "r²SCAN": 0.28}, {"member": "at a depth of 5.1 Å (O234, which was bonded to three Al)", "HSE06": 1.12, "HISS": 1.2, "r²SCAN": 1.08}], "agreement": {"margin": 0.05, "all methods": {"on_each_member's_sign": {"agree": 4, "disagree": 0}, "on_each_pair's_order": {"agree": 6, "disagree": 0}}, "HISS against HSE06": {"on_each_member's_sign": {"agree": 4, "disagree": 0}, "on_each_pair's_order": {"agree": 6, "disagree": 0}, "mean_difference": 0.0725, "mean_absolute_difference_as_percent_of_the_mean_size": 11.5, "mean_absolute_difference_in_changes_between_members_as_percent_of_their_mean_size": 2.1}, "r²SCAN against HSE06": {"on_each_member's_sign": {"agree": 4, "disagree": 0}, "on_each_pair's_order": {"agree": 6, "disagree": 0}, "mean_difference": -0.0225, "mean_absolute_difference_as_percent_of_the_mean_size": 4.4, "mean_absolute_difference_in_changes_between_members_as_percent_of_their_mean_size": 4.5}}}, {"quantity": "the reaction energy, in eV", "methods_and_checks": ["Plane-wave PAW DFT, with waves that fade out about a cutoff of 510 eV and end at 561, the one k-point (¼, ¼, ¼) and 0.01 eV of Gaussian smearing. A learned potential proposed each route, and r²SCAN and HSE06 each relaxed its ends and its elastic band, unless a member's note says otherwise. The other hybrids are single points on HSE06's path, and the other functionals on r²SCAN's. Each member has its own lowest route, so the partner atoms can differ, as well as what the series changes. A route has a start and an end. Each is this route's own local minimum, with the reactants or the products side by side, and their lowest form can lie well under it. Against 10 measured activation energies of H₂'s reaction with dangling bonds and of the H's loss, with zero-point terms, HSE06 was 0.35 eV off on average (16% of their size). That missed our marks, but beat predicting no change between like cases. The others' mean misses were: HISS 0.36 eV (17%), r²SCAN 0.39 eV (18%). At the Si and Ge of a channel, its barriers counted from H₂ in the gas were on average 0.33 eV too low (21%), and its energies to free an H atom 0.48 eV too high (18%). Some of the measured barriers count from H₂ dissolved in the oxide, which could move that first error by 0.1 eV (6%) either way. Those are all in Si, SiGe, SiC or SiO₂, and no other material's, passivant's or step's energy was checked."], "members": [{"member": "at a depth of 0.4 Å (O214, which was bonded to two Al and two In)", "note": "In HSE06 and r²SCAN the start lies under 0.03 eV below the top, and so is hardly a minimum. The two paths differ in whether Zn48–O67 changes, so some of the functionals' spread may come from that.", "HSE06": -0.86, "HISS": -0.91, "r²SCAN": -0.88}, {"member": "at a depth of 2.0 Å (O73, which was bonded to two Al)", "HSE06": 0.18, "HISS": 0.2, "r²SCAN": 0.18}, {"member": "at a depth of 3.1 Å (O124, which was bonded to three Al)", "note": "In HSE06 and r²SCAN an atom over 5 Å away moves by over 0.4 Å between the ends, so the energies may include a change in the stack itself. In r²SCAN the program warned that an end may lie above its minimum, which would make the barrier from it too low. In r²SCAN another route's end, with the products placed otherwise, lies 0.09 eV under this one's, so the barrier from there is that much higher. The two paths differ in whether In21–O72 changes, so some of the functionals' spread may come from that.", "HSE06": -0.2, "HISS": -0.19, "r²SCAN": -0.19}, {"member": "at a depth of 5.1 Å (O234, which was bonded to three Al)", "HSE06": -0.91, "HISS": -1.02, "r²SCAN": -0.85}], "agreement": {"margin": 0.05, "all methods": {"on_each_member's_sign": {"agree": 4, "disagree": 0}, "on_each_pair's_order": {"agree": 5, "disagree": 0, "too_close_to_tell": 1}}, "HISS against HSE06": {"on_each_member's_sign": {"agree": 4, "disagree": 0}, "on_each_pair's_order": {"agree": 5, "disagree": 0, "too_close_to_tell": 1}, "mean_difference": -0.0325, "mean_absolute_difference_as_percent_of_the_mean_size": 8.8, "mean_absolute_difference_in_changes_between_members_as_percent_of_their_mean_size": 11.5}, "r²SCAN against HSE06": {"on_each_member's_sign": {"agree": 4, "disagree": 0}, "on_each_pair's_order": {"agree": 5, "disagree": 0, "too_close_to_tell": 1}, "mean_difference": 0.0125, "mean_absolute_difference_as_percent_of_the_mean_size": 4.2, "mean_absolute_difference_in_changes_between_members_as_percent_of_their_mean_size": 6.4}}}]}